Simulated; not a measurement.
{"material": "amorphous SiO₂/largely crystalline HfO₂ with an oxide layer of 75% Zr and 25% B", "family": "dipole layers between amorphous silica and largely crystalline hafnia", "design": {"dopant": "B", "codopant": "Zr", "share": 75}, "added_cations_1e14_per_cm2": {"B": 1.81, "Zr": 5.44}, "method": "Learned potentials made this structure. NEP89 quenched the two films, and PET-MAD relaxed them, and then, with every mass set to 25 u, melted the middle of the stack at 5000 K, held it at 3200 K for 4.5 ps, cooled it to 1400 K in 9 ps and then to 100 K, and relaxed it. r²SCAN at 500 eV (PAW, Γ point, dipole correction) then relaxed it for up to 12 steps, towards 0.12 eV/Å. Atoms tagged 0 stayed where the potentials put them, and those tagged 2 moved as one body. The undoped stacks' and crystalline oxides' values were calculated beforehand in the DFT code, with the same PAW files. A threshold shift is the vacuum step of a blank, which is the same stack with a layer of HfO₂, less this stack's.", "check_against_measurements": "This method missed its check: for six elements, differences between mean shifts were 0.32 V off, where 0.25 was allowed and predicting no change gives 0.44. That supports a large change's direction, and not its size. The other quantities are unchecked. No measured shift was compared for B. No measured shift was compared for Zr.", "limits": "There is no silicon channel, gate metal or fixed charge, and the layer was put at the interface by hand. The potentials have no explicit long-range electrostatics. PET-MAD's energies favour large dipoles more than r²SCAN's do, so it probably exaggerates differences between layers. The slab's free faces can set its gap. The melt's height is fixed by an assumed volume for each oxide, which the added thickness mostly repeats.", "note": "This is one small glass. Its step scatters from glass to glass by 0.6 to 1.2 V, depending on the layer, so only the mean of many is a prediction. A state's shares are as the DFT code divides it among the atoms, and another division would give other shares.", "zero_of_the_shifts": "The blank only adds HfO₂ to HfO₂, which should shift nothing, yet its vacuum step lies 0.26 ± 0.05 V from that of the stack with no layer, for an unknown cause. So the zero of these shifts is unsure by about that much, and those from the blank were mostly more negative than the measured ones. This layer's mean shift is negative from the blank and positive from the stack with no layer, so the calculation doesn't show which way it moves a threshold.", "threshold_shift_of_all_cells_V": {"mean": -0.106, "standard_error": 0.074, "cells": 128, "mean_from_the_stack_with_no_layer": 0.158}, "r2SCAN": {"vacuum_step_hafnia_less_silica_eV": -1.109, "slab_gap_eV": 3.705, "highest_filled_state_shares": {"O": 0.92, "Si": 0.01, "Hf": 0.0, "Zr": 0.07, "B": 0.01}, "lowest_empty_state_shares": {"O": 0.39, "Si": 0.0, "Hf": 0.59, "Zr": 0.01, "B": 0.0}, "threshold_shift_V": 0.102, "largest_force_left_eV_per_angstrom": 0.051, "dopants": {"B": {"effective_coordination_number": 2.85, "oxygen_bond_angstrom": 1.374, "share_of_its_oxygens_on_Si": 0.17, "share_of_its_oxygens_on_Hf": 0.67}, "Zr": {"effective_coordination_number": 4.92, "oxygen_bond_angstrom": 2.071, "share_of_its_oxygens_on_Si": 0.2, "share_of_its_oxygens_on_Hf": 0.6}}, "Si_O_Si_bridges": 44, "oxygens_on_one_Si": 7, "O_O_bonds": 0}, "structure_from_the_learned_potentials": {"cell_angstrom": [10.5, 10.5, 29.0], "elements": "O Si O Si O O O O O O Si O Si O O O O Si O Si O O O Si O O Si O O O O Si Si Si O O Si O Si O O O O O O O Si Si Si O Si O Si Si O Si O O O O Si O Si Si O O O O O O Si O O Hf O O Hf Hf Hf Hf O Hf O O Hf O Hf Hf Hf Hf O Hf O O O Hf O O Hf Hf O O O O O O O O O O O Hf Hf O O O O O Hf O Hf Hf O Hf Hf O O O Hf O O O O O O O Hf O O O O O O O Zr O O Zr O B O O O Zr Zr Zr O O O O O O B O O Zr O", "tags": "01110011101001001010010001100110000011100011000111010000011110111111101121121222211212222111122112211222212212121121222121121112222112111112121111111111111111111111111", "positions_angstrom": [[3.092, 1.121, 7.579], [0.09, 8.435, 11.381], [5.391, 5.854, 9.669], [5.897, 9.354, 10.877], [2.183, 6.984, 5.787], [3.866, 6.94, 7.828], [1.596, 2.15, 9.639], [10.023, 8.128, 9.897], [2.626, 0.184, 12.164], [9.058, 6.115, 8.497], [2.804, 9.778, 10.866], [5.565, 9.463, 7.42], [1.804, 0.98, 8.544], [0.21, 5.881, 10.627], [3.583, 2.873, 5.765], [0.832, 9.074, 6.426], [9.875, 3.429, 9.973], [8.568, 6.41, 6.986], [2.099, 10.183, 9.476], [7.041, 9.083, 7.982], [3.903, 4.361, 8.062], [10.14, 7.754, 12.706], [1.005, 6.893, 8.099], [4.42, 4.039, 6.547], [9.868, 6.897, 6.097], [6.371, 8.354, 12.071], [7.255, 1.315, 11.912], [9.535, 0.22, 5.418], [8.294, 2.97, 8.047], [0.254, 0.259, 13.951], [4.307, 9.298, 10.503], [8.001, 0.454, 5.951], [0.483, 0.132, 6.153], [3.167, 1.306, 5.974], [6.786, 10.088, 5.213], [8.024, 4.979, 6.364], [2.761, 6.81, 11.427], [7.896, 6.557, 14.862], [6.009, 4.903, 10.822], [7.524, 7.674, 7.228], [7.779, 2.079, 5.772], [0.487, 0.898, 7.599], [6.851, 9.024, 9.59], [10.101, 5.113, 13.262], [7.997, 10.326, 7.48], [5.934, 3.531, 6.754], [3.774, 6.914, 6.184], [8.33, 3.15, 9.661], [0.627, 2.783, 10.757], [1.92, 8.286, 11.19], [7.532, 3.424, 6.696], [4.898, 3.869, 11.376], [3.947, 5.738, 8.935], [5.308, 9.598, 5.823], [4.627, 8.132, 5.472], [0.841, 7.464, 6.575], [4.285, 0.281, 5.406], [7.876, 1.85, 10.508], [6.065, 0.346, 11.452], [10.481, 10.024, 11.396], [9.981, 0.532, 12.531], [4.343, 5.45, 5.72], [10.361, 6.672, 9.268], [5.612, 7.087, 12.719], [7.374, 4.334, 10.198], [1.946, 6.104, 12.594], [1.424, 3.886, 11.591], [2.809, 5.985, 10.042], [8.397, 0.485, 12.712], [1.712, 0.873, 5.341], [0.647, 5.224, 12.098], [6.706, 2.405, 12.964], [3.804, 3.137, 21.781], [6.698, 8.402, 18.381], [5.186, 1.321, 16.56], [9.005, 8.383, 23.735], [2.545, 0.684, 14.183], [10.302, 3.132, 23.363], [2.39, 8.385, 22.262], [5.054, 3.133, 23.365], [6.525, 10.133, 21.973], [6.418, 1.353, 18.353], [2.903, 4.925, 16.243], [9.054, 6.632, 21.777], [9.45, 10.008, 19.43], [9.004, 1.385, 23.735], [10.301, 6.632, 23.363], [10.303, 10.132, 23.364], [7.639, 1.383, 22.26], [3.912, 2.942, 16.277], [2.717, 8.418, 20.189], [4.023, 3.242, 19.724], [5.104, 1.432, 19.847], [9.054, 10.131, 21.778], [3.756, 8.386, 23.738], [6.599, 4.91, 18.588], [2.876, 10.11, 17.941], [3.755, 4.889, 23.739], [2.389, 4.886, 22.264], [3.751, 6.588, 19.657], [9.817, 8.836, 15.248], [0.946, 4.883, 23.785], [3.755, 1.386, 23.738], [9.005, 4.884, 23.736], [1.276, 6.635, 21.974], [2.168, 6.67, 18.34], [9.055, 3.133, 21.777], [6.198, 8.382, 23.783], [2.31, 1.616, 16.094], [6.527, 3.132, 21.974], [5.818, 8.289, 16.548], [5.053, 10.132, 23.364], [1.517, 1.322, 18.195], [8.023, 8.416, 20.127], [6.197, 1.382, 23.786], [7.784, 6.604, 18.253], [1.276, 3.133, 21.976], [1.276, 10.135, 21.975], [7.64, 4.883, 22.26], [7.817, 1.715, 19.931], [2.388, 1.384, 22.264], [9.244, 6.609, 19.679], [0.296, 10.23, 17.835], [7.639, 8.383, 22.26], [3.939, 10.026, 19.728], [5.189, 8.139, 19.695], [2.587, 1.269, 20.025], [3.804, 10.134, 21.78], [5.052, 6.632, 23.363], [6.525, 6.632, 21.973], [3.805, 6.636, 21.779], [7.954, 4.792, 20.144], [0.034, 2.872, 17.727], [0.947, 8.383, 23.787], [8.254, 3.445, 17.803], [3.236, 7.96, 16.384], [9.358, 3.071, 19.659], [5.485, 3.281, 18.058], [10.38, 5.0, 19.201], [0.947, 1.382, 23.787], [5.091, 6.128, 17.897], [6.197, 4.882, 23.785], [5.434, 10.087, 18.304], [10.438, 1.344, 19.746], [5.184, 3.54, 13.362], [9.878, 4.577, 16.286], [2.702, 4.83, 20.185], [1.328, 8.403, 17.303], [5.181, 4.345, 15.227], [0.274, 9.659, 14.903], [0.022, 1.922, 11.984], [2.802, 3.079, 18.094], [4.21, 7.125, 11.903], [4.468, 6.41, 15.972], [9.638, 6.714, 14.601], [4.421, 9.726, 16.41], [1.549, 9.617, 15.41], [5.154, 7.006, 14.226], [6.346, 5.685, 12.251], [7.889, 10.174, 18.185], [0.525, 6.77, 16.417], [4.108, 10.161, 14.526], [9.491, 3.625, 17.114], [3.701, 2.445, 14.104], [10.381, 8.148, 19.07], [1.212, 5.115, 17.405], [5.236, 4.905, 20.05]]}, "structure_after_r2SCAN": {"cell_angstrom": [10.5, 10.5, 29.0], "elements": "O Si O Si O O O O O O Si O Si O O O O Si O Si O O O Si O O Si O O O O Si Si Si O O Si O Si O O O O O O O Si Si Si O Si O Si Si O Si O O O O Si O Si Si O O O O O O Si O O Hf O O Hf Hf Hf Hf O Hf O O Hf O Hf Hf Hf Hf O Hf O O O Hf O O Hf Hf O O O O O O O O O O O Hf Hf O O O O O Hf O Hf Hf O Hf Hf O O O Hf O O O O O O O Hf O O O O O O O Zr O O Zr O B O O O Zr Zr Zr O O O O O O B O O Zr O", "tags": "01110011101001001010010001100110000011100011000111010000011110111111101121121222211212222111122112211222212212121121222121121112222112111112121111111111111111111111111", "positions_angstrom": [[3.092, 1.121, 7.579], [0.166, 8.4, 11.401], [5.443, 5.866, 9.58], [5.968, 9.396, 10.835], [2.183, 6.984, 5.787], [3.866, 6.94, 7.828], [1.673, 2.137, 9.652], [10.073, 8.125, 9.918], [2.755, 0.204, 12.096], [9.058, 6.115, 8.497], [2.868, 9.771, 10.814], [5.565, 9.463, 7.42], [1.804, 0.98, 8.544], [0.252, 5.843, 10.588], [3.583, 2.873, 5.765], [0.832, 9.074, 6.426], [9.972, 3.398, 9.945], [8.568, 6.41, 6.986], [2.122, 10.156, 9.44], [7.041, 9.083, 7.982], [3.903, 4.361, 8.062], [10.241, 7.639, 12.681], [1.005, 6.893, 8.099], [4.42, 4.039, 6.547], [9.868, 6.897, 6.097], [6.505, 8.314, 11.904], [7.454, 1.261, 11.873], [9.535, 0.22, 5.418], [8.294, 2.97, 8.047], [0.462, 0.244, 13.988], [4.385, 9.305, 10.467], [8.001, 0.454, 5.951], [0.483, 0.132, 6.153], [3.167, 1.306, 5.974], [6.786, 10.088, 5.213], [8.024, 4.979, 6.364], [2.826, 6.816, 11.468], [8.255, 6.249, 15.318], [6.095, 4.861, 10.656], [7.524, 7.674, 7.228], [7.779, 2.079, 5.772], [0.487, 0.898, 7.599], [6.924, 9.079, 9.568], [10.141, 5.063, 13.241], [7.997, 10.326, 7.48], [5.934, 3.531, 6.754], [3.774, 6.914, 6.184], [8.433, 3.106, 9.64], [0.711, 2.78, 10.771], [2.015, 8.279, 11.184], [7.532, 3.424, 6.696], [5.034, 3.771, 11.172], [3.947, 5.738, 8.935], [5.308, 9.598, 5.823], [4.627, 8.132, 5.472], [0.841, 7.464, 6.575], [4.285, 0.281, 5.406], [8.029, 1.767, 10.444], [6.188, 0.346, 11.483], [10.632, 9.988, 11.452], [10.158, 0.507, 12.587], [4.343, 5.45, 5.72], [10.365, 6.67, 9.266], [5.774, 7.068, 12.571], [7.494, 4.316, 10.128], [1.979, 6.106, 12.603], [1.495, 3.906, 11.581], [2.876, 5.98, 10.091], [8.56, 0.422, 12.71], [1.712, 0.873, 5.341], [0.681, 5.234, 12.076], [7.009, 2.454, 12.849], [4.594, 3.144, 21.557], [7.434, 8.439, 18.124], [5.789, 1.335, 16.316], [9.794, 8.39, 23.512], [2.869, 0.617, 14.122], [11.091, 3.139, 23.14], [3.18, 8.392, 22.039], [5.843, 3.14, 23.141], [7.315, 10.14, 21.749], [7.147, 1.371, 18.123], [3.529, 4.925, 16.101], [9.843, 6.639, 21.554], [10.146, 10.069, 19.251], [9.794, 1.392, 23.511], [11.091, 6.639, 23.139], [11.092, 10.138, 23.14], [8.428, 1.39, 22.036], [4.481, 2.895, 16.061], [3.486, 8.432, 19.961], [4.821, 3.265, 19.506], [5.885, 1.445, 19.637], [9.843, 10.138, 21.554], [4.545, 8.392, 23.515], [7.375, 4.936, 18.329], [3.592, 10.129, 17.733], [4.545, 4.896, 23.516], [3.179, 4.893, 22.04], [4.529, 6.601, 19.447], [10.106, 8.716, 15.134], [1.735, 4.89, 23.562], [4.545, 1.393, 23.514], [9.795, 4.891, 23.512], [2.066, 6.642, 21.751], [2.916, 6.674, 18.164], [9.845, 3.14, 21.553], [6.988, 8.389, 23.56], [2.82, 1.578, 15.984], [7.316, 3.139, 21.751], [6.505, 8.326, 16.328], [5.842, 10.139, 23.141], [2.228, 1.331, 18.048], [8.762, 8.46, 19.914], [6.987, 1.389, 23.562], [8.531, 6.653, 18.08], [2.066, 3.14, 21.752], [2.066, 10.142, 21.752], [8.429, 4.89, 22.036], [8.598, 1.675, 19.688], [3.178, 1.391, 22.04], [9.986, 6.663, 19.48], [1.0, 10.244, 17.691], [8.428, 8.39, 22.037], [4.696, 10.042, 19.503], [5.949, 8.171, 19.459], [3.36, 1.253, 19.84], [4.594, 10.141, 21.556], [5.842, 6.639, 23.14], [7.315, 6.639, 21.749], [4.594, 6.642, 21.556], [8.702, 4.79, 19.915], [0.768, 2.944, 17.521], [1.737, 8.39, 23.564], [8.988, 3.478, 17.57], [3.906, 7.992, 16.214], [10.097, 3.103, 19.447], [6.262, 3.285, 17.841], [11.116, 5.034, 19.032], [1.737, 1.389, 23.564], [5.828, 6.154, 17.714], [6.987, 4.888, 23.562], [6.165, 10.12, 18.058], [11.194, 1.4, 19.568], [5.454, 3.547, 13.154], [10.586, 4.61, 16.044], [3.486, 4.832, 19.955], [2.057, 8.422, 17.214], [5.662, 4.329, 14.993], [0.566, 9.555, 14.837], [0.132, 1.906, 11.996], [3.552, 3.032, 17.922], [4.266, 7.116, 11.996], [5.122, 6.381, 15.844], [9.928, 6.557, 14.741], [5.11, 9.737, 16.175], [1.892, 9.495, 15.245], [5.671, 7.091, 14.122], [6.41, 5.63, 12.099], [8.625, 10.187, 17.939], [1.103, 6.834, 16.378], [4.471, 10.141, 14.35], [10.213, 3.658, 16.893], [4.056, 2.412, 13.97], [11.141, 8.198, 18.968], [1.886, 5.165, 17.257], [6.027, 4.92, 19.82]]}, "run_times": ["melt and quench of 2 cells with the learned potential PET-MAD, 64 runs (167 atoms): 2,121 to 6,222 s each on 4 vCPUs (AMD EPYC, Intel Xeon).", "r²SCAN relaxation, 128 runs (167 atoms): 126 to 1,137 s each on 16 vCPUs (AMD EPYC, Intel Xeon).", "HSE06 single point, 4 runs (167 atoms): 639 to 1,405 s each on 16 vCPUs (AMD EPYC, Intel Xeon)."]}